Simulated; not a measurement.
{"material": "amorphous Ti₅₇Ge₃₅Ta₈ oxide", "family": "optical oxide films and glasses", "design": {"base": "Ti", "second": "Ta", "second_percent": 8, "third": "Ge", "third_percent": 35, "fourth": null, "fourth_percent": 0}, "nominal_atomic_percent": {"Ge": 11.51, "O": 67.11, "Ta": 2.63, "Ti": 18.75}, "method": "The learned potential PET-MAD-S 1.6 cooled 6 melts of about 100 atoms (starting temperature 2900 to 3700 K) at 65 to 81 K/ps, with its pressure corrected to DFT's, to 45% of their starting temperature, and then to 300 K in a few ps. r²SCAN+rVV10 then relaxed each glass's atoms and volume at 0 K. Springs kept the hot anions from pairing. So fast a quench leaves more disorder than a real glass has, and the composition may really crystallise or unmix. VASP then calculated the cells in r²SCAN+rVV10 at one k-point, without spin. A cell counts as relaxed if no force is over 0.15 eV/Å. A learned potential proposes how the ions follow a strain or a field, and directions in which it slides are pinned. That can leave one cell's modulus a fifth too high. The moduli are Voigt's averages, an upper bound. Neighbours are counted within 1.32 times the cation's usual distance to its three nearest anions, and their means are over the cations. The mean bond length averages each kind of bond's median. The formation energy is from the elements' crystals and molecules, whose runs had their own cutoff and k-meshes, with no correction. The electrons' responses are plain r²SCAN's. The spectrum is of independent electrons on a finer mesh, with the empty bands raised by HSE06's shift. Tauc's line is fitted where α is 30,000 to 200,000 per cm, and no gap is given where it ends well below the cells' lowest transitions. The index is at 633 nm, from ε∞ in a finite field, with that spectrum's dispersion.", "check_against_measurements": {"summary": "Against measurements on dense films and bulk glasses of oxides and oxynitrides, this method's mean error, and its root-mean-square error in a change, were: density 1% low and 5% (45 cases); Young's modulus 18% low and 21% (29 cases); index 1% high and 3% (34 cases); dielectric constant κ 3% low and 37% (76 cases); Tauc gap 13% low and 23% (31 cases, and 1 with no value). Over amorphous materials of all sorts, they were 1% high and 2% for 50 bond lengths, and 1% high and 13% for 53 coordination numbers. No formation energy or thermal conductivity was compared.", "properties": {"density": {"bar": "met", "least_change_taken_as_resolved": "12%"}, "Young's modulus": {"bar": "missed, with an error in a change of 21% (23% among films), against a bar of 11% and 64% for predicting no change", "least_change_taken_as_resolved": "26%"}, "refractive index": {"bar": "missed, with an error in a change of 4.1% among films, against a bar of 3.5% and 19% for predicting no change", "least_change_taken_as_resolved": "7%"}, "dielectric constant κ": {"bar": "missed, with an error in a change of 37% (45% among films), against a bar of 15% and 90% for predicting no change", "least_change_taken_as_resolved": "57%"}, "Tauc gap": {"bar": "missed, with an error in a change of 23%, against a bar of 9% and 39% for predicting no change", "least_change_taken_as_resolved": "26%"}, "mean bond length": {"bar": "missed, with an error in a change of 2.7% among films, against a bar of 2% and 22% for predicting no change", "least_change_taken_as_resolved": "4%"}, "mean coordination number": {"bar": "missed, with an error in a change of 13% (15% among films), against a bar of 10% and 69% for predicting no change", "least_change_taken_as_resolved": "17%"}}}, "density_g_per_cm3": {"mean": 4.298, "standard_error": 0.095, "cells": 6}, "youngs_modulus_gpa": {"mean": 90.772, "standard_error": 8.923, "cells": 6}, "refractive_index": {"mean": 2.091, "standard_error": 0.034, "cells": 4}, "static_dielectric_constant": {"mean": 15.936, "standard_error": 1.132, "cells": 4}, "tauc_gap_ev": {"mean": 4.337, "standard_error": 0.058, "cells": 4}, "mean_coordination": {"mean": 4.985, "standard_error": 0.096, "cells": 6}, "mean_bond_length_angstrom": {"mean": 1.873, "standard_error": 0.008, "cells": 6}, "formation_energy_ev_per_atom": {"mean": -2.704, "standard_error": 0.01, "cells": 6}, "reuss_lower_bound_on_youngs_modulus_gpa": 82.097, "neighbours": {"Ge": {"O": {"number": 4.275, "median_distance_angstrom": 1.766}}, "O": {"Ge": {"number": 0.734, "median_distance_angstrom": 1.766}, "Ta": {"number": 0.239, "median_distance_angstrom": 1.978}, "Ti": {"number": 1.47, "median_distance_angstrom": 1.909}}, "Ta": {"O": {"number": 6.0, "median_distance_angstrom": 1.978}}, "Ti": {"O": {"number": 5.277, "median_distance_angstrom": 1.909}}}, "spectrum": {"note": "Near and below the gap it includes the defect states that so fast a quench leaves.", "photon_energy_ev": [3.3, 3.8, 4.3, 4.8, 5.3, 5.8, 6.3, 6.8, 7.3], "epsilon_2": [0.0, 0.0, 0.055, 0.782, 2.782, 4.333, 4.745, 4.604, 4.52]}, "notes_on_the_results": {"remarks": ["HSE06's highest filled and lowest empty levels at Γ, which may be a defect's, lie 4.11, 4.50, 4.41, 4.06 eV apart in the cells. It puts the six levels on each side of the gap 1.23 eV further apart, on average, than r²SCAN does.", "Tauc's line is fitted to the cells' mean r²SCAN spectrum of independent electrons, raised by that much, where α is 30,000 to 200,000 cm⁻¹. α first reaches 10,000 cm⁻¹ at 4.45 eV and 100,000 cm⁻¹ at 4.90 eV.", "The cells' own indices are 2.146, 2.026, 2.036, 2.151, and those cells' mean density is 4.267 g/cm³."]}, "run_times": ["melt and quench on the learned potential PET-MAD-S 1.6 (with VASP's single points, to correct its pressure), 6 runs (97 to 101 atoms): 8,586 to 9,572 s each on 4 vCPUs (AMD EPYC).", "r²SCAN+rVV10 relaxation in VASP, 6 runs (97 to 101 atoms): 495 to 3,580 s each on 16 vCPUs (AMD EPYC, Intel Xeon).", "r²SCAN response to a field in VASP, 4 runs (97 to 101 atoms): 1,398 to 2,852 s each on 16 vCPUs (AMD EPYC, Intel Xeon).", "r²SCAN+rVV10 force constants in VASP, 4 runs (97 to 101 atoms): 1,308 to 1,628 s each on 16 vCPUs (AMD EPYC, Intel Xeon).", "r²SCAN+rVV10 elastic constants in VASP, 6 runs (97 to 101 atoms): 1,639 to 2,478 s each on 16 vCPUs (AMD EPYC, Intel Xeon).", "HSE06 levels in VASP, 4 runs (97 to 101 atoms): 289 to 363 s each on 16 vCPUs (AMD EPYC, Intel Xeon).", "r²SCAN optical spectrum in VASP, 4 runs (97 to 101 atoms): 628 to 1,147 s each on 16 vCPUs (AMD EPYC, Intel Xeon)."]}